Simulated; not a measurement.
{"formula": "Tb2Ni2Sn", "space_group": "P4/mbm", "property": "surface energy and work function", "of": {"face": "(1 1 0)", "termination": "half a plane of Sn, with Tb at 0.77 Å beneath it as cut"}, "method": {"name": "r²SCAN on a slab", "program": "our DFT code", "known_error": "In our r²SCAN tests, work functions were 0.2 eV too low on average and up to 0.7 (37 faces of 16 crystals), and five elements' mean surface energies within 21% of measurement; compounds' are untested."}, "notes": ["The slab has no spin, so any moment that Ni would take up at the face is left out.", "The surface stress is rough: in our test on one face of a metal, it went from 0.8 to 1.9 N/m with the mesh and the thickness.", "The cut leaves half of one plane on each side, and a face that ends in a whole plane can have very different values.", "The cut breaks 21.0 Tb–Sn (3.27 Å), 10.5 Ni–Sn (2.92 Å) and 10.5 Tb–Ni (2.81 Å) bonds per nm², for the two new faces together.", "The slab is bare and stoichiometric. A learned potential (PET-OMat) chose its cut and starting positions, from which r²SCAN relaxed it. A reconstruction may have been missed, and no other thickness was tried.", "The values leave out spin–orbit coupling.", "The remaining notes are on the crystal's structure and ground state.", "A real form can lie above another if it is made at high pressure or temperature. DFT can also misrank two forms, as r²SCAN puts rutile above anatase, and hcp Co above bcc.", "Tb is calculated as trivalent, with its 4f electrons held in the core, so their moment and levels are left out. Its PAW file is pslibrary's, regenerated with an added f projector that was set by agreement with VASP.", "The ground state's values with spin–orbit coupling are our DFT code's without it, plus the changes that VASP finds in r²SCAN, since our DFT code can't add it with our PAW files that hold 4f electrons in the core."], "caution": "The crystal's structure or ground state is in some doubt; see the notes after the results.", "values": {"surface_energy_J_per_m2": 1.41, "work_function_eV": 3.9, "tensile_surface_stress_averaged_over_directions_N_per_m": 1.0, "outer_atoms_move_out_from_slab_middle_A": {"Sn": -0.13}}, "structure": {"cell": {"a": 7.328, "c": 3.673}, "sites": [["Tb", "4g", 0.1758, 0.6758, 0], ["Ni", "4h", 0.381, 0.881, 0.5], ["Sn", "2b", 0, 0, 0.5]], "relaxed_in": "r²SCAN", "starting_structure": "a calculated one from the Materials Project", "slab": {"atoms": 30, "thickness_A": 15.5, "surface_cell": {"a": 3.67, "b": 10.36, "gamma": 90.0}}}, "ground_state": {"method": "r²SCAN", "program": "our DFT code", "energy_above_hull_meV_per_atom": 21, "magnetic_order_without_4f_moments": "none"}, "notes_on_the_results": {"notes": ["Another cut of this face gives 1.33 J/m², as the mean of its two sides.", "Another cut of this face gives 1.37 J/m², as the mean of its two sides.", "The remaining notes are on the crystal's structure and ground state.", "Another structure of this formula, one from the Materials Project in space group Immm, lies 8 meV per atom below the crystal."]}, "run_times": {"this_property": ["The learned potential PET-OMat, first guess at the structure, which DFT may not use (10 atoms): 10 s on 4 vCPUs (Intel Xeon).", "The learned potential PET-OMat, screening and relaxations of candidate slabs, 3 runs (at most 112 atoms): from 31 s (1 face) to 2.0 min (10 faces) on 16 vCPUs (Intel Xeon), summing to 3.2 min.", "Our DFT code, r²SCAN relaxation in a fixed cell, 5 runs (cell with vacuum): from 34 s (20 atoms, 50 k-points, 5 steps) to 3.2 min (60 atoms, 20 k-points, 5 steps) on 16 vCPUs, summing to 7.5 min.", "Our DFT code, r²SCAN single point, 9 runs: from 22 s (10 atoms, 1,080 k-points) to 3.4 min (60 atoms, 45 k-points, cell with vacuum) on 16 vCPUs, summing to 9.9 min.", "Together these used 5.5 vCPU-hours.", "These runs were for 5 cuts of its faces together."]}}